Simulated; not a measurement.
{"formula": "CaLaMgSn", "space_group": "F-43m", "property": "optical response and colour of a metal", "method": {"name": "r²SCAN", "program": "dft", "known_error": "In our tests on 21 metals, its reflectance near 633 nm missed the measured one by 4 percentage points in the median, but by 19 to 28 in copper, TiN and AuAl₂, and in an earlier test by 38 in VN."}, "notes": ["The spectrum is that of independent particles, without local fields or spin–orbit coupling. The free electrons' damping isn't calculated, but taken as 0.1 eV. The transitions between bands are smeared by 0.1 eV, and their lifetimes, which would smooth peaks and dips, are left out.", "A reflectance is a flat surface's at normal incidence, and the colour is that of its mirror reflection in daylight. They and ε are means over polarisations. The film is free-standing and has that mean ε, and the sunlight is AM1.5G. The sphere is far smaller than the wavelength, and a value for a range is a mean over photon energy. The dip is the lowest clear local minimum from 390 to 750 nm, and its place is only rough.", "r²SCAN misplaces the f levels of La, so the transitions from or to them are unreliable.", "The lowest plasmon is taken as the first energy at which ε₁ rises through zero with an ε₂ under 2, or under 5 if that zero is sharp. The strongest peak of energy loss can lie far higher. Over 8 eV ε₁ often grazes zero, so the plasmon can be many eV wide, and another zero could have counted. Its energy hasn't been tested against measurement."], "values": {"unscreened_plasma_energy_of_free_electrons_eV": 3.66, "lowest_plasmon_eV": 11.35, "interband_onset_eV": null, "reflectance_percent": {"450 nm": 64, "550 nm": 56, "633 nm": 48, "650 nm": 48}, "permittivity_at_633_nm": {"ε1": 5.2, "ε2": 18}, "dip_in_reflectance": {"wavelength_nm": 700, "reflectance_percent": 47}, "interband_ε2": {"0.5 eV": 13, "0.75 eV": 17, "1 eV": 17, "1.25 eV": 24, "1.5 eV": 25, "2 eV": 18, "3 eV": 9.9, "5 eV": 5.2}, "colour_CIELAB": {"L*": 79, "a*": -4, "b*": -8, "C*": 9}, "sunlight_absorbed_by_an_opaque_piece_percent": 45, "daylight_through_a_10_nm_film_percent": 19, "absorption_of_a_small_sphere_in_water_um2_per_um3": {"400 to 700 nm": 15, "700 to 1350 nm": 5.8}, "mean_interband_ε2_from_800_to_2500_nm": 20}, "structure": {"cell": {"a": 7.79}, "sites": [["Ca", "4a", 0, 0, 0], ["La", "4b", 0.5, 0.5, 0.5], ["Mg", "4c", 0.25, 0.25, 0.25], ["Sn", "4d", 0.75, 0.75, 0.75]], "relaxed_in": "r²SCAN", "starting_structure": "a calculated one from the Alexandria database"}, "ground_state": {"method": "r²SCAN", "program": "dft", "energy_above_hull_meV_per_atom": 134, "magnetic_order": "none"}, "notes_on_the_results": {"notes": ["The mean ε₁ first rises through zero at 0.76 eV, but with an ε₂ of 20 that is too damped to count as a plasmon. The lowest zero that is sharp, or has little loss, is the plasmon at 11.35 eV.", "Up to 8 eV, the mean ε₂ of the transitions between bands has local peaks of 30 at 1.4 eV, 26 at 2.3 eV and 6.5 at 4.4 eV. It is already over 1 at 0.3 eV, the lowest energy that is looked at, so no onset is given. A clear window, in which it stays under 1 just above the plasmon, is looked for only where the plasmon lies under 5 eV.", "Between 0.5 and 5 eV, a small sphere of it in water absorbs with its most prominent peak at 4.04 eV, where its cross-section for each volume is 89 μm² per μm³ and ε is −2.6 + 4.7i. The sphere's plasmon needs ε₁ near −3.5 and a small ε₂."]}, "run_times": {"this_property": ["r²SCAN single point with independent-particle optics (4 atoms, 8×8×8 k-mesh, 74 bands, k·p interpolation between the k-points): 30 s on 4 vCPUs (Intel Xeon)."]}}